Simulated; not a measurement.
{"series": "V on C's site in 4H-SiC, at each charge, as a scatterer of heat", "what_changes": "the charge", "about": "These values are gathered from the members' own records, and the series may have further members that aren't given here. A pair of members is compared in the methods that have both. The methods disagree on it if two put it in opposite orders, each by more than any stated margin, and it's otherwise too close to tell if one is within that margin. Signs are counted likewise. A percentage is null where the mean size is within the margin. Agreement between methods doesn't show that they're right.", "quantities": [{"quantity": "the thermal resistivity that 1e20 defects per cm³ add at 300 K, in m K/kW", "methods_and_checks": ["Each value is from VASP's force constants in that method, our T-matrix for one defect, and phono3py's Boltzmann equation, with our own sum over the three lowest branches. HSE06 and PBEsol take part of their force constants from r²SCAN, so the three aren't independent. Scattering by free carriers is left out, and for dopants that give them the measured added resistivity is typically four times r²SCAN's. For other impurities r²SCAN's is typically off by a factor of 1.6, either way. Both missed our pass mark of 1.5. Defects nearly always lower the conductivity, so the tally of signs says little here."], "members": [{"member": "a charge of +3", "note": "It's at 2a (0, 0, 0.1874). In r²SCAN the guest has moved 1.6 Å off the site of the C that it replaces, so it isn't a plain substitution, and is more like an interstitial beside a vacancy.", "r²SCAN": 4.88, "HSE06": 4.81, "PBEsol": 5.69}, {"member": "a charge of 0", "note": "It's at 2a (0, 0, 0.1874). In r²SCAN the guest has moved 1.3 Å off the site of the C that it replaces, so it isn't a plain substitution, and is more like an interstitial beside a vacancy.", "r²SCAN": 3.89, "HSE06": 3.66, "PBEsol": 4.4}], "agreement": {"all methods": {"on_each_member's_sign": {"agree": 2, "disagree": 0}, "on_each_pair's_order": {"agree": 1, "disagree": 0}}, "HSE06 against r²SCAN": {"on_each_member's_sign": {"agree": 2, "disagree": 0}, "on_each_pair's_order": {"agree": 1, "disagree": 0}, "mean_difference": -0.15, "mean_absolute_difference_as_percent_of_the_mean_size": 3.4, "mean_absolute_difference_in_changes_between_members_as_percent_of_their_mean_size": 16.2}, "PBEsol against r²SCAN": {"on_each_member's_sign": {"agree": 2, "disagree": 0}, "on_each_pair's_order": {"agree": 1, "disagree": 0}, "mean_difference": 0.66, "mean_absolute_difference_as_percent_of_the_mean_size": 15.1, "mean_absolute_difference_in_changes_between_members_as_percent_of_their_mean_size": 30.3}}}, {"quantity": "the fall in the conductivity, as a mean over directions, at 300 K with 1e20 defects per cm³, in per cent", "methods_and_checks": ["Each value is from VASP's force constants in that method, our T-matrix for one defect, and phono3py's Boltzmann equation, with our own sum over the three lowest branches. HSE06 and PBEsol take part of their force constants from r²SCAN, so the three aren't independent. Scattering by free carriers is left out, and for dopants that give them the measured added resistivity is typically four times r²SCAN's. For other impurities r²SCAN's is typically off by a factor of 1.6, either way. Both missed our pass mark of 1.5. Defects nearly always lower the conductivity, so the tally of signs says little here."], "members": [{"member": "a charge of +3", "note": "It's at 2a (0, 0, 0.1874). In r²SCAN the guest has moved 1.6 Å off the site of the C that it replaces, so it isn't a plain substitution, and is more like an interstitial beside a vacancy.", "r²SCAN": 66.8, "HSE06": 68.6, "PBEsol": 70.2}, {"member": "a charge of 0", "note": "It's at 2a (0, 0, 0.1874). In r²SCAN the guest has moved 1.3 Å off the site of the C that it replaces, so it isn't a plain substitution, and is more like an interstitial beside a vacancy.", "r²SCAN": 61.6, "HSE06": 62.4, "PBEsol": 64.6}], "agreement": {"margin": 1.0, "all methods": {"on_each_member's_sign": {"agree": 2, "disagree": 0}, "on_each_pair's_order": {"agree": 1, "disagree": 0}}, "HSE06 against r²SCAN": {"on_each_member's_sign": {"agree": 2, "disagree": 0}, "on_each_pair's_order": {"agree": 1, "disagree": 0}, "mean_difference": 1.3, "mean_absolute_difference_as_percent_of_the_mean_size": 2.0, "mean_absolute_difference_in_changes_between_members_as_percent_of_their_mean_size": 19.2}, "PBEsol against r²SCAN": {"on_each_member's_sign": {"agree": 2, "disagree": 0}, "on_each_pair's_order": {"agree": 1, "disagree": 0}, "mean_difference": 3.2, "mean_absolute_difference_as_percent_of_the_mean_size": 5.0, "mean_absolute_difference_in_changes_between_members_as_percent_of_their_mean_size": 7.7}}}, {"quantity": "the guest's mean stiffness against being moved alone, as a change in per cent from that of the atom that it replaces", "methods_and_checks": ["Each value is from VASP's force constants in that method, our T-matrix for one defect, and phono3py's Boltzmann equation, with our own sum over the three lowest branches. HSE06 and PBEsol take part of their force constants from r²SCAN, so the three aren't independent. Scattering by free carriers is left out, and for dopants that give them the measured added resistivity is typically four times r²SCAN's. For other impurities r²SCAN's is typically off by a factor of 1.6, either way. Both missed our pass mark of 1.5."], "members": [{"member": "a charge of +3", "note": "It's at 2a (0, 0, 0.1874). In r²SCAN the guest has moved 1.6 Å off the site of the C that it replaces, so it isn't a plain substitution, and is more like an interstitial beside a vacancy.", "r²SCAN": 15.0, "HSE06": 13.0, "PBEsol": 18.0}, {"member": "a charge of 0", "note": "It's at 2a (0, 0, 0.1874). In r²SCAN the guest has moved 1.3 Å off the site of the C that it replaces, so it isn't a plain substitution, and is more like an interstitial beside a vacancy.", "r²SCAN": 2.0, "HSE06": 0.0, "PBEsol": 0.0}], "agreement": {"margin": 2.0, "all methods": {"on_each_member's_sign": {"agree": 1, "disagree": 0, "too_close_to_tell": 1}, "on_each_pair's_order": {"agree": 1, "disagree": 0}}, "HSE06 against r²SCAN": {"on_each_member's_sign": {"agree": 1, "disagree": 0, "too_close_to_tell": 1}, "on_each_pair's_order": {"agree": 1, "disagree": 0}, "mean_difference": -2.0, "mean_absolute_difference_as_percent_of_the_mean_size": 23.5, "mean_absolute_difference_in_changes_between_members_as_percent_of_their_mean_size": 0.0}, "PBEsol against r²SCAN": {"on_each_member's_sign": {"agree": 1, "disagree": 0, "too_close_to_tell": 1}, "on_each_pair's_order": {"agree": 1, "disagree": 0}, "mean_difference": 0.5, "mean_absolute_difference_as_percent_of_the_mean_size": 29.4, "mean_absolute_difference_in_changes_between_members_as_percent_of_their_mean_size": 38.5}}}]}